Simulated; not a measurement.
{"formula": "LaPd2F11", "space_group": "I4/mcm", "property": "spin–orbit splittings at the band edges", "method": {"name": "r²SCAN with spin–orbit coupling", "program": "dft", "known_error": "In our tests on 11 semiconductors with no atom heavier than tellurium, r²SCAN's split-off energies were typically 5% under the measured ones (in Carrier and Wei, arXiv:cond-mat/0403409), while its gaps are usually too narrow, and its spin splittings have had only one test against measurement (Sakano et al., arXiv:1205.3005)."}, "notes": ["The bands, and so the gap, were made self-consistent with spin–orbit coupling, with no atom moved.", "The crystal has an inversion, which with time reversal keeps every level twofold, so no band's spins are split.", "Coordinates of k are in the reciprocal axes of the conventional cell.", "The remaining notes are on the crystal's structure and ground state.", "In our tests on compounds of Rh, Ir, Pd, Pt or Au with oxygen or a halogen, the gap in r²SCAN was typically 30 to 50% narrower than HSE06's, which may itself be too wide."], "caution": "Some of these results are doubtful; see the notes after them.", "structure": {"cell": {"a": 8.854, "c": 10.562}, "sites": [["La", "4a", 0, 0, 0.25], ["Pd", "8h", 0.1615, 0.6615, 0], ["F", "4d", 0, 0.5, 0], ["F", "8h", 0.3082, 0.8082, 0], ["F", "32m", 0.0589, 0.2257, 0.3708]], "relaxed_in": "r²SCAN", "starting_structure": "a calculated one from the Alexandria database"}, "values": {"r²SCAN_gap_without_the_coupling_eV": 1.74, "r²SCAN_gap_with_the_coupling_eV": 1.73, "valence_top_at": "Γ", "conduction_bottom_at": "zone-boundary point k = (0, 0, 1)", "valence_spin_splitting_meV": 0, "valence_spin_splitting_coefficient_α_eV_Å": 0, "conduction_spin_splitting_meV": 0, "conduction_spin_splitting_coefficient_α_eV_Å": 0}, "ground_state": {"method": "r²SCAN", "program": "dft", "energy_above_hull_meV_per_atom": 29, "magnetic_order": "none"}, "notes_on_the_results": {"notes": ["Without the coupling, the valence edge at Γ has three levels within 149 meV. With it, the second pair of levels there lies 113 meV lower than the first, and the third 199 meV lower. The closest fit to one threefold level has a split-off energy of 104 meV. That doesn't count as a value, since without the coupling another level lies only 260 meV beyond them, and may be among those pairs.", "Without the coupling, the conduction edge at the zone-boundary point k = (0, 0, 1) has three levels within 165 meV. With it, the second pair of levels there lies 54 meV higher than the first, and the third 161 meV higher. The closest fit to one threefold level has a split-off energy of under 1 meV. That doesn't count as a value, since they may be unrelated f levels of La."]}, "run_times": {"this_property": ["r²SCAN+SOC single point with band energies (28 atoms, 3×3×3 k-mesh, with a search for the band edges over many further k-points): 22 s on 16 vCPUs (AMD EPYC)."]}}